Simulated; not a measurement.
{"material": "amorphous Ti₇₀Si₃₀ oxide", "family": "optical oxide films and glasses", "design": {"base": "Ti", "second": "Si", "second_percent": 30, "third": null, "third_percent": 0, "fourth": null, "fourth_percent": 0}, "nominal_atomic_percent": {"O": 66.67, "Si": 10.0, "Ti": 23.33}, "method": "One cell of this glass, which learned potentials quenched from the melt and DFT then relaxed. One cell's values scatter about the glass's. Springs kept the hot anions from pairing. So fast a quench leaves more disorder than a real glass has, and the composition may really crystallise or unmix. VASP then calculated the cells in r²SCAN+rVV10 at one k-point, without spin. A cell counts as relaxed if no force is over 0.15 eV/Å. A learned potential proposes how the ions follow a strain or a field, and directions in which it slides are pinned. That can leave one cell's modulus a fifth too high. The moduli are Voigt's averages, an upper bound. Neighbours are counted within 1.32 times the cation's usual distance to its three nearest anions, and their means are over the cations. The mean bond length averages each kind of bond's median. The formation energy is from the elements' crystals and molecules, whose runs had their own cutoff and k-meshes, with no correction. The electrons' responses are plain r²SCAN's. The spectrum is of independent electrons on a finer mesh, with the empty bands raised by HSE06's shift. Tauc's line is fitted where α is 30,000 to 200,000 per cm, and no gap is given where it ends well below the cells' lowest transitions. The index is at 633 nm, from ε∞ in a finite field, with that spectrum's dispersion.", "check_against_measurements": {"summary": "Against measurements on dense films and bulk glasses of oxides and oxynitrides, this method's mean error, and its root-mean-square error in a change, were: density 1% low and 5% (45 cases); Young's modulus 18% low and 21% (29 cases); index 1% high and 3% (34 cases); dielectric constant κ 3% low and 37% (76 cases); Tauc gap 13% low and 23% (31 cases, and 1 with no value). Over amorphous materials of all sorts, they were 1% high and 2% for 50 bond lengths, and 1% high and 13% for 53 coordination numbers. No formation energy or thermal conductivity was compared.", "properties": {"density": {"bar": "met", "least_change_taken_as_resolved": "12%"}, "Young's modulus": {"bar": "missed, with an error in a change of 21% (23% among films), against a bar of 11% and 64% for predicting no change", "least_change_taken_as_resolved": "26%"}, "refractive index": {"bar": "missed, with an error in a change of 4.1% among films, against a bar of 3.5% and 19% for predicting no change", "least_change_taken_as_resolved": "7%"}, "dielectric constant κ": {"bar": "missed, with an error in a change of 37% (45% among films), against a bar of 15% and 90% for predicting no change", "least_change_taken_as_resolved": "57%"}, "Tauc gap": {"bar": "missed, with an error in a change of 23%, against a bar of 9% and 39% for predicting no change", "least_change_taken_as_resolved": "26%"}, "mean bond length": {"bar": "missed, with an error in a change of 2.7% among films, against a bar of 2% and 22% for predicting no change", "least_change_taken_as_resolved": "4%"}, "mean coordination number": {"bar": "missed, with an error in a change of 13% (15% among films), against a bar of 10% and 69% for predicting no change", "least_change_taken_as_resolved": "17%"}}}, "atoms_in_the_cell": {"O": 66, "Si": 10, "Ti": 23}, "density_g_per_cm3": 3.243, "youngs_modulus_gpa": 85.912, "mean_coordination": 4.879, "mean_bond_length_angstrom": 1.831, "formation_energy_ev_per_atom": -3.136, "static_dielectric_constant": 13.92, "refractive_index": 2.045, "tauc_gap_ev": 4.303, "bulk_modulus_gpa": 61.812, "shear_modulus_gpa": 33.867, "electronic_dielectric_constant": 3.985, "hse06_gap_between_levels_at_gamma_ev": 4.195, "failures": [], "structure_from_the_learned_potential": {"cubic_cell_side_angstrom": 10.773, "positions_angstrom": {"O": [[8.608, 2.373, 5.647], [6.58, 1.113, 9.223], [2.623, 8.442, 7.938], [3.028, 3.269, 10.151], [10.09, 8.328, 6.27], [8.695, 0.132, 4.429], [3.997, 1.485, 8.618], [10.055, 6.826, 8.756], [5.28, 2.774, 1.345], [9.703, 4.644, 0.173], [8.915, 10.692, 9.898], [6.818, 7.588, 1.849], [3.183, 6.164, 3.341], [0.25, 2.472, 6.11], [7.315, 4.614, 4.636], [3.524, 6.756, 6.047], [2.37, 8.922, 4.638], [4.736, 7.879, 0.249], [10.739, 5.829, 5.112], [3.826, 6.144, 8.533], [6.581, 4.949, 2.036], [5.44, 3.985, 9.345], [7.168, 8.908, 10.507], [1.139, 10.043, 2.613], [2.272, 3.341, 7.686], [1.433, 6.039, 7.31], [6.449, 6.2, 10.234], [1.471, 1.279, 9.227], [5.752, 6.776, 4.414], [7.398, 3.192, 0.212], [9.066, 9.618, 1.586], [2.167, 8.187, 1.213], [0.573, 10.088, 0.144], [5.27, 9.592, 7.853], [7.707, 3.109, 8.273], [8.514, 3.404, 2.58], [1.56, 5.609, 10.584], [3.334, 10.07, 10.098], [9.757, 1.951, 0.379], [2.186, 4.262, 5.024], [6.621, 1.914, 3.819], [2.747, 0.97, 1.412], [5.503, 2.312, 6.568], [6.223, 7.132, 7.462], [4.42, 8.309, 2.787], [7.901, 8.305, 4.628], [0.069, 2.156, 3.236], [4.099, 5.336, 0.9], [10.493, 7.868, 3.428], [3.64, 10.733, 6.487], [5.946, 4.813, 6.74], [9.741, 1.753, 8.559], [7.293, 0.64, 0.975], [8.474, 6.194, 6.49], [5.055, 8.946, 5.167], [10.29, 7.398, 0.718], [10.258, 4.492, 7.4], [0.245, 5.104, 2.559], [0.24, 10.544, 4.98], [8.773, 6.045, 3.162], [6.494, 10.148, 3.245], [6.462, 0.131, 5.823], [4.658, 4.031, 4.35], [2.87, 3.649, 2.594], [1.105, 3.031, 1.078], [2.407, 0.938, 4.089]], "Si": [[10.343, 6.169, 3.599], [8.068, 10.083, 0.374], [6.34, 7.632, 0.294], [3.228, 4.619, 3.867], [1.643, 10.276, 4.158], [7.071, 0.397, 4.345], [7.782, 4.799, 3.096], [2.803, 6.894, 7.495], [5.131, 10.103, 6.279], [2.643, 2.33, 8.891]], "Ti": [[2.473, 4.32, 0.648], [6.022, 3.368, 5.238], [3.751, 7.728, 4.56], [10.141, 6.549, 6.924], [10.219, 3.639, 1.575], [5.744, 4.394, 0.478], [9.281, 2.965, 7.232], [1.195, 4.181, 6.525], [3.649, 7.223, 1.543], [10.584, 6.104, 10.288], [8.113, 1.948, 9.739], [1.953, 1.986, 2.638], [3.573, 10.014, 8.25], [10.691, 8.836, 1.658], [2.334, 10.074, 0.749], [10.62, 0.867, 10.032], [6.766, 6.293, 5.914], [6.36, 8.305, 3.457], [5.572, 5.783, 8.435], [6.9, 2.224, 1.78], [10.123, 1.548, 4.801], [9.538, 9.034, 4.779], [5.672, 2.392, 8.366]]}}, "structure_relaxed_by_dft": {"cubic_cell_side_angstrom": 10.767, "positions_angstrom": {"O": [[8.607, 2.33, 5.662], [6.565, 1.122, 9.194], [2.616, 8.473, 7.906], [3.042, 3.278, 10.183], [10.085, 8.332, 6.246], [8.73, 0.137, 4.361], [3.998, 1.519, 8.582], [9.997, 6.83, 8.741], [5.252, 2.762, 1.367], [9.676, 4.631, 0.164], [8.917, 10.701, 9.884], [6.828, 7.579, 1.834], [3.183, 6.169, 3.356], [0.258, 2.509, 6.111], [7.3, 4.553, 4.65], [3.538, 6.746, 6.057], [2.397, 8.935, 4.644], [4.728, 7.892, 0.262], [10.718, 5.799, 5.119], [3.783, 6.161, 8.561], [6.556, 4.934, 2.048], [5.409, 3.984, 9.368], [7.169, 8.896, 10.475], [1.109, 10.068, 2.645], [2.246, 3.392, 7.725], [1.402, 6.077, 7.301], [6.428, 6.191, 10.233], [1.483, 1.308, 9.257], [5.778, 6.746, 4.409], [7.366, 3.185, 0.21], [9.085, 9.591, 1.558], [2.147, 8.214, 1.231], [0.594, 10.098, 0.153], [5.288, 9.571, 7.849], [7.698, 3.13, 8.285], [8.491, 3.388, 2.57], [1.54, 5.62, 10.555], [3.368, 10.086, 10.069], [9.715, 1.94, 0.406], [2.199, 4.286, 5.049], [6.623, 1.893, 3.827], [2.771, 0.964, 1.42], [5.533, 2.239, 6.538], [6.169, 7.109, 7.459], [4.435, 8.282, 2.788], [7.942, 8.329, 4.553], [0.068, 2.167, 3.248], [4.064, 5.346, 0.914], [10.515, 7.84, 3.417], [3.705, 10.739, 6.455], [5.907, 4.75, 6.79], [9.739, 1.779, 8.571], [7.282, 0.626, 0.946], [8.429, 6.23, 6.442], [5.094, 8.918, 5.159], [10.306, 7.379, 0.712], [10.216, 4.516, 7.396], [0.24, 5.084, 2.547], [0.272, 10.561, 5.029], [8.756, 6.019, 3.186], [6.478, 10.141, 3.227], [6.544, 0.077, 5.822], [4.663, 4.022, 4.327], [2.837, 3.657, 2.6], [1.092, 2.998, 1.065], [2.424, 0.962, 4.096]], "Si": [[10.334, 6.149, 3.597], [8.074, 10.064, 0.363], [6.335, 7.629, 0.285], [3.227, 4.618, 3.873], [1.66, 10.291, 4.18], [7.1, 0.374, 4.327], [7.758, 4.779, 3.106], [2.786, 6.912, 7.493], [5.19, 10.079, 6.272], [2.654, 2.361, 8.904]], "Ti": [[2.425, 4.333, 0.659], [6.012, 3.291, 5.199], [3.762, 7.726, 4.568], [10.105, 6.568, 6.908], [10.195, 3.612, 1.563], [5.695, 4.384, 0.498], [9.262, 2.976, 7.234], [1.176, 4.204, 6.53], [3.632, 7.222, 1.541], [10.55, 6.09, 10.265], [8.103, 1.93, 9.737], [1.949, 1.98, 2.636], [3.591, 10.032, 8.211], [10.727, 8.827, 1.643], [2.377, 10.084, 0.721], [10.625, 0.88, 10.041], [6.703, 6.222, 5.94], [6.38, 8.292, 3.449], [5.524, 5.771, 8.455], [6.888, 2.208, 1.76], [10.146, 1.547, 4.819], [9.564, 9.041, 4.738], [5.689, 2.428, 8.334]]}}, "run_times": ["melt and quench on the learned potential PET-MAD-S 1.6 (with VASP's single points, to correct its pressure), 6 runs (99 to 102 atoms): 4,662 to 12,256 s each on 4 vCPUs (AMD EPYC, Intel Xeon).", "r²SCAN+rVV10 relaxation in VASP, 6 runs (99 to 102 atoms): 887 to 6,123 s each on 16 vCPUs (AMD EPYC, Intel Xeon).", "r²SCAN response to a field in VASP, 3 runs (99 to 102 atoms): 1,934 to 2,426 s each on 16 vCPUs (AMD EPYC).", "r²SCAN+rVV10 force constants in VASP, 3 runs (99 to 102 atoms): 793 to 895 s each on 16 vCPUs (AMD EPYC).", "r²SCAN+rVV10 elastic constants in VASP, 5 runs (99 to 102 atoms): 1,428 to 3,870 s each on 16 vCPUs (AMD EPYC).", "HSE06 levels in VASP, 3 runs (99 to 102 atoms): 264 to 302 s each on 16 vCPUs (AMD EPYC).", "r²SCAN optical spectrum in VASP, 3 runs (99 to 102 atoms): 845 to 1,176 s each on 16 vCPUs (AMD EPYC)."]}